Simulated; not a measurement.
{"formula": "Mg2Sb", "space_group": "C2/m", "property": "Mössbauer parameters", "of": {"nucleus": "121Sb"}, "method": {"name": "r²SCAN", "program": "dft", "known_error": "In our tests its isomer shifts missed 16 measured ones by 0.5 mm/s on average, and its quadrupole couplings missed 83 measured ones of various elements, three of them Sb's, by 10% in the median."}, "notes": ["The parameters are for atoms at rest. Velocities are for the γ ray of 37.13 keV. The coupling is eQVzz, for the ground level's tabulated quadrupole moment Q of −543 mb (Stone, IAEA, INDC(NDS)-0833, 2021).", "The isomer shift is against InSb, from the density at the nucleus by a straight line that is fitted to the measured shifts of 16 sites. In our tests that line put InSb itself at +0.47 mm/s, and not at zero. How well it ranks similar crystals hasn't been tested.", "Spin–orbit coupling is left out, which can move the gradients at and beside Sb. In our tests it moved some heavy elements' by next to nothing, and Bi's in Bi₂Se₃ by over half."], "caution": "The crystal's structure or ground state is in some doubt; see the notes after the results.", "structure": {"cell": {"a": 6.273, "b": 6.281, "c": 7.313, "beta": 95.92}, "sites": [["Mg", "4g", 0, 0.2431, 0], ["Mg", "4i", 0.2739, 0, 0.333], ["Sb", "4i", 0.2424, 0, 0.7295]], "relaxed_in": "r²SCAN", "starting_structure": "a calculated one from the Alexandria database"}, "values": {"sites": {"Sb": {"isomer_shift_mm_per_s": 0.28, "quadrupole_coupling_mm_per_s": 1.83, "Vzz_1e21_V_per_m2": -4.17, "asymmetry": 0.79, "Vzz_axis": "at 35° to its shortest bond (to Mg)"}}}, "ground_state": {"method": "r²SCAN", "program": "dft", "energy_above_hull_meV_per_atom": 140, "magnetic_order": "none"}, "notes_on_the_results": {"notes": ["By Löwdin's projections, Sb's valence shell holds 1.84 s and 4.74 p electrons, of which the p orbital along the axis of Vzz holds 1.59 electrons, and the two across it 1.57 each on average. These counts move charge from anions to cations, so they compare only between sites with like neighbours, and to about 0.03 electron. In our tests an imbalance of under 0.2 electron followed the gradient poorly. In a few test crystals an s electron was worth about −19 mm/s of shift, and a p electron +1.", "The remaining notes are on the crystal's structure and ground state.", "Another structure of this formula, one built by analogy in space group I4/mmm, lies 64 meV per atom below the crystal."]}, "run_times": {"this_property": ["r²SCAN single point with electric field gradients, 2 runs (6 atoms): 15 s (1,372 k-points) and 25 s (2,888 k-points) on 16 vCPUs (Intel Xeon).", "r²SCAN single point (6 atoms, 605 k-points): 42 s on 4 vCPUs (Intel Xeon).", "Together these used 13 vCPU-minutes."]}}